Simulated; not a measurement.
{"formula": "HgCdTe2", "space_group": "Pnma", "property": "large polarons", "method": {"name": "r²SCAN+rVV10, by Fröhlich's model and Feynman's solution of it, from the band masses, the Born charges and the vibrations at Γ, with the response to a field in r²SCAN", "program": "dft", "known_error": "In our tests on six simple semiconductors and halides, the electrons' coupling lay within 20% of the value that follows from measurements in five (listed by Devreese, arXiv:cond-mat/0004497) and was half of it in CuCl (whose measured phonon we took from memory), and holes, edges of d or f bands and compounds of Pb, Bi or Po weren't tested."}, "notes": ["Spin–orbit coupling is left out. Where an edge is made of the levels of Hg or Te, other than s levels, it can change that carrier's mass severalfold, and the other values change with the mass.", "Masses are in electron masses, at the polar phonons' energy from each band edge, and α is the Fröhlich coupling. The model leaves out short-range forces, which can trap a carrier whatever its α.", "The remaining notes are on the crystal's structure and ground state.", "Without spin–orbit coupling, a narrow gap in r²SCAN+rVV10 of a compound of Sb, Te, Hg or Tl can be too wide as well as too narrow.", "With spin–orbit coupling a gap in r²SCAN+rVV10 is usually too narrow, so it needn't be nearer the real one than the gap without."], "caution": "Some of these results are doubtful; see the notes after them.", "values": {"electron_frohlich_coupling": null, "electron_polaron_binding_meV": null, "electron_polaron_mass_m_e": null, "hole_frohlich_coupling": null, "hole_polaron_binding_meV": null, "hole_polaron_mass_m_e": null, "mean_longitudinal_polar_phonon_meV": null}, "structure": {"cell": {"a": 11.419, "b": 4.554, "c": 12.322}, "sites": [["Hg", "4c", 0.1247, 0.25, 0.1047], ["Cd", "4c", 0.045, 0.25, 0.6333], ["Te", "4c", 0.3547, 0.25, 0.0361], ["Te", "4c", 0.5066, 0.25, 0.6458]], "relaxed_in": "r²SCAN+rVV10", "starting_structure": "a calculated one from the Alexandria database"}, "ground_state": {"method": "r²SCAN+rVV10", "program": "dft", "energy_above_hull_meV_per_atom": 126, "magnetic_order": "none"}, "notes_on_the_results": {"notes": ["A polar vibration is so soft that the coupling depends on small errors in the forces. The lowest polar one lies at 13 cm⁻¹, and its kinetic energy is 48% Hg, 36% Te and 16% Cd. Adding (2.5 meV)² to the square of each vibration's energy changes the coupling by more than our limit of 8%.", "ε∞ is 7.66 and ε₀ is 11.0, and 1/ε∞ − 1/ε₀, as a mean over directions, is 0.0400. The longitudinal polar modes that screen most lie between 5 and 21 meV. One mean stands for them only roughly. Of all this, only ε∞ counts as a value.", "Electrons, at Γ: the conductivity mass is 0.14, and α uses ⟨√m⟩² = 0.15. Summed over the polar modes, α is 0.50, and with a mean phonon of 14 meV the length √(ħ/2mω) is 42.7 Å. The polaron is bound by 7.2 meV, and its mass is 0.16. None of these numbers for the electrons counts as a value, since they rest on that soft vibration.", "Holes, at Γ: the conductivity mass is 0.26, and α uses ⟨√m⟩² = 0.42. Summed over the polar modes, α is 0.86, and with a mean phonon of 14 meV the length √(ħ/2mω) is 25.0 Å. The polaron is bound by 12.5 meV, and its mass is 0.33. With the band's anisotropy, the coupling is taken to add to the polaron's mass as α = 1.37 would in a round band. By direction and band, the masses run from about 0.092 to 1.7 or more, so one mass stands for them only roughly. None of these numbers for the holes counts as a value, since they rest on that soft vibration.", "The lowest vibration at Γ, at 12 cm⁻¹, is too near zero to tell whether the crystal would distort.", "With so narrow a calculated gap, ε∞ and a light band's mass can be far off, and the polarons' values with them.", "The remaining notes are on the crystal's structure and ground state.", "Another structure of this formula, one from the Materials Project in space group R3m, lies 122 meV per atom below the crystal.", "The ground state's band edges weren't searched for again with spin–orbit coupling, so its gap with that may be too wide."]}, "run_times": {"this_property": ["r²SCAN+rVV10 finite-difference Γ-point phonons with their ground state (16 atoms, 72 k-points): 2.5 min on 16 vCPUs (AMD EPYC).", "r²SCAN DFPT permittivity and Born charges with their ground state (16 atoms, 72 k-points, further k-points of its own for the field's response): 2.0 min on 16 vCPUs (AMD EPYC).", "r²SCAN+rVV10 single point with band energies (16 atoms, 40 k-points, bands at 56 k-points): 49 s on 16 vCPUs (Intel Xeon).", "Together these used 85 vCPU-minutes."]}}